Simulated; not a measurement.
{"material": "amorphous SiO₂/largely crystalline HfO₂ with an oxide layer of 75% Zr and 25% Lu", "family": "dipole layers between amorphous silica and largely crystalline hafnia", "design": {"dopant": "Zr", "codopant": "Lu", "share": 25}, "added_cations_1e14_per_cm2": {"Lu": 1.81, "Zr": 5.44}, "method": "Learned potentials made this structure. NEP89 quenched the two films, and PET-MAD relaxed them, and then, with every mass set to 25 u, melted the middle of the stack at 5000 K, held it at 3200 K for 4.5 ps, cooled it to 1400 K in 9 ps and then to 100 K, and relaxed it. r²SCAN at 500 eV (PAW, Γ point, dipole correction) then relaxed it for up to 12 steps, towards 0.12 eV/Å. Atoms tagged 0 stayed where the potentials put them, and those tagged 2 moved as one body. The undoped stacks' and crystalline oxides' values were calculated beforehand in the DFT code, with the same PAW files. A threshold shift is the vacuum step of a blank, which is the same stack with a layer of HfO₂, less this stack's.", "check_against_measurements": "This method missed its check: for six elements, differences between mean shifts were 0.32 V off, where 0.25 was allowed and predicting no change gives 0.44. That supports a large change's direction, and not its size. The other quantities are unchecked. No measured shift was compared for Lu. No measured shift was compared for Zr.", "limits": "There is no silicon channel, gate metal or fixed charge, and the layer was put at the interface by hand. The potentials have no explicit long-range electrostatics. PET-MAD's energies favour large dipoles more than r²SCAN's do, so it probably exaggerates differences between layers. The slab's free faces can set its gap. The melt's height is fixed by an assumed volume for each oxide, which the added thickness mostly repeats.", "note": "This is one small glass. Its step scatters from glass to glass by 0.6 to 1.2 V, depending on the layer, so only the mean of many is a prediction. A state's shares are as the DFT code divides it among the atoms, and another division would give other shares.", "zero_of_the_shifts": "The blank only adds HfO₂ to HfO₂, which should shift nothing, yet its vacuum step lies 0.26 ± 0.05 V from that of the stack with no layer, for an unknown cause. So the zero of these shifts is unsure by about that much, and those from the blank were mostly more negative than the measured ones. This layer's mean shift is negative from the blank and positive from the stack with no layer, so the calculation doesn't show which way it moves a threshold.", "threshold_shift_of_all_cells_V": {"mean": -0.093, "standard_error": 0.061, "cells": 127, "mean_from_the_stack_with_no_layer": 0.165}, "r2SCAN": {"vacuum_step_hafnia_less_silica_eV": -2.404, "slab_gap_eV": 3.654, "highest_filled_state_shares": {"Si": 0.04, "O": 0.9, "Hf": 0.0, "Lu": 0.06, "Zr": 0.0}, "lowest_empty_state_shares": {"Si": 0.0, "O": 0.37, "Hf": 0.25, "Lu": 0.0, "Zr": 0.37}, "threshold_shift_V": 0.878, "largest_force_left_eV_per_angstrom": 0.089, "dopants": {"Lu": {"effective_coordination_number": 4.6, "oxygen_bond_angstrom": 2.172, "share_of_its_oxygens_on_Si": 0.62, "share_of_its_oxygens_on_Hf": 0.38}, "Zr": {"effective_coordination_number": 5.43, "oxygen_bond_angstrom": 2.086, "share_of_its_oxygens_on_Si": 0.32, "share_of_its_oxygens_on_Hf": 0.68}}, "Si_O_Si_bridges": 38, "oxygens_on_one_Si": 20, "O_O_bonds": 0}, "structure_from_the_learned_potentials": {"cell_angstrom": [10.5, 10.5, 29.0], "elements": "Si Si O O Si O Si O Si Si O O O O O O Si O O Si O O Si O O O O O Si O O O O Si O O Si Si O O Si O Si Si O O Si Si O O O O O O Si O O O O O O O Si O O Si O Si Si O O Si O O O Hf Hf O Hf Hf O Hf Hf O O O O O O Hf O O O O O O O O O Hf Hf O O O Hf Hf O O O Hf O O O O Hf O Hf O O Hf Hf O Hf Hf Hf Hf O O O O O Hf O Hf O O O O O Hf O O O Hf Lu O Zr O O O O Zr Zr O O O Zr Lu O Zr Zr O O O O O O", "tags": "10101111000111100010000110110000000110011110001110101001110001100001000111221222111212212211122122212112111212222121112212112121112222112121112211111111111111111111111", "positions_angstrom": [[9.876, 1.823, 12.099], [3.743, 7.962, 6.091], [1.499, 5.648, 16.239], [6.683, 7.696, 7.986], [0.637, 5.813, 14.818], [1.231, 7.785, 9.45], [8.028, 4.788, 15.275], [2.721, 5.622, 9.165], [7.82, 4.75, 7.144], [2.595, 2.684, 7.42], [5.491, 1.182, 6.257], [9.748, 0.244, 12.426], [4.285, 5.712, 15.845], [2.979, 3.362, 14.677], [6.142, 9.894, 10.356], [7.615, 5.301, 8.662], [2.109, 6.927, 8.4], [10.08, 1.79, 8.256], [6.41, 6.814, 10.41], [6.416, 6.373, 8.87], [4.412, 10.348, 8.219], [3.906, 3.559, 7.739], [4.159, 0.345, 6.683], [9.073, 8.035, 13.198], [3.903, 7.951, 14.599], [9.396, 4.462, 6.98], [4.263, 0.13, 15.422], [4.421, 1.397, 10.554], [6.806, 7.455, 6.374], [1.114, 6.364, 7.268], [6.284, 1.548, 8.754], [2.072, 2.208, 8.856], [2.573, 7.153, 5.238], [4.028, 4.717, 8.86], [5.128, 5.672, 8.207], [0.254, 2.006, 10.76], [10.398, 8.755, 9.352], [6.64, 1.864, 7.188], [7.368, 5.939, 6.118], [3.078, 3.158, 12.139], [4.469, 2.846, 11.268], [3.177, 5.679, 19.955], [9.277, 0.484, 16.414], [9.496, 8.738, 6.446], [3.752, 9.564, 5.791], [1.523, 3.654, 6.747], [2.876, 4.293, 13.291], [0.704, 1.385, 9.331], [4.566, 4.058, 10.22], [0.493, 5.216, 5.051], [6.23, 0.586, 18.351], [6.892, 3.44, 6.911], [5.764, 3.009, 12.263], [9.544, 8.254, 8.007], [1.056, 6.641, 5.676], [6.81, 1.159, 13.757], [9.366, 8.628, 10.55], [0.661, 10.254, 9.343], [3.296, 7.754, 7.655], [2.926, 1.389, 6.53], [8.011, 1.134, 6.791], [6.796, 9.359, 16.25], [3.191, 0.15, 16.58], [10.473, 7.84, 5.493], [5.292, 7.533, 5.758], [9.605, 1.288, 6.762], [10.063, 10.273, 6.381], [5.324, 0.454, 9.499], [0.107, 3.94, 6.043], [7.954, 8.522, 5.904], [10.096, 2.412, 5.654], [7.126, 2.578, 13.023], [8.77, 1.954, 19.075], [0.007, 1.532, 16.255], [1.892, 3.955, 22.132], [8.611, 0.454, 23.514], [9.752, 0.35, 19.754], [4.61, 7.46, 21.939], [3.364, 0.456, 23.524], [6.025, 2.206, 22.414], [5.721, 5.704, 20.264], [1.892, 9.087, 18.726], [6.171, 0.65, 15.519], [9.862, 3.958, 21.928], [3.242, 9.06, 20.148], [9.861, 0.457, 21.932], [4.66, 2.209, 23.89], [0.978, 0.412, 18.594], [4.61, 0.46, 21.936], [0.778, 5.706, 22.414], [3.672, 10.385, 18.106], [7.822, 4.351, 16.832], [2.141, 9.366, 16.526], [9.859, 7.457, 21.929], [1.891, 7.458, 22.134], [2.893, 4.015, 18.059], [9.909, 2.209, 23.888], [7.469, 9.207, 23.938], [7.468, 5.702, 23.943], [2.673, 7.427, 15.957], [6.025, 9.206, 22.416], [8.306, 7.396, 18.044], [5.699, 2.262, 20.225], [2.218, 2.206, 23.949], [5.192, 6.601, 14.093], [4.682, 0.475, 19.804], [5.442, 4.157, 18.125], [2.219, 9.207, 23.948], [0.514, 9.129, 20.294], [3.363, 7.456, 23.526], [7.14, 0.456, 22.122], [4.61, 3.964, 21.938], [1.89, 0.456, 22.136], [3.224, 2.133, 19.73], [0.778, 2.206, 22.418], [0.438, 2.253, 20.314], [4.416, 7.397, 19.812], [5.779, 9.218, 20.185], [9.91, 9.202, 23.888], [8.614, 7.452, 23.515], [9.496, 3.912, 19.888], [7.467, 2.204, 23.937], [7.006, 2.512, 18.019], [9.616, 7.518, 19.771], [0.777, 9.205, 22.417], [1.627, 5.691, 18.577], [7.141, 3.956, 22.124], [5.793, 7.437, 18.324], [4.04, 5.376, 13.075], [8.452, 9.232, 19.989], [7.137, 7.454, 22.13], [3.363, 3.956, 23.525], [9.909, 5.703, 23.885], [8.613, 3.953, 23.513], [0.592, 7.474, 18.336], [7.536, 3.709, 14.17], [4.66, 5.707, 23.9], [8.378, 2.456, 12.008], [2.217, 5.707, 23.945], [4.354, 3.948, 19.841], [0.348, 4.006, 18.346], [8.535, 5.853, 20.013], [4.662, 9.209, 23.894], [6.023, 5.704, 22.421], [7.353, 8.441, 11.255], [2.583, 1.694, 16.656], [1.586, 2.326, 18.544], [9.578, 5.355, 14.987], [6.396, 8.008, 13.339], [0.942, 7.432, 14.643], [1.554, 0.11, 14.115], [1.33, 1.861, 14.751], [10.48, 9.315, 13.52], [0.498, 5.702, 20.264], [9.358, 9.868, 15.189], [3.061, 7.336, 18.019], [7.099, 9.108, 18.372], [7.875, 8.08, 14.871], [7.572, 3.912, 19.324], [7.074, 5.752, 18.55], [4.088, 3.83, 16.43], [1.425, 5.038, 13.599], [9.115, 10.131, 17.793], [0.138, 2.537, 13.35], [5.555, 2.431, 16.329], [7.039, 6.096, 15.101], [7.934, 1.436, 16.391]]}, "structure_after_r2SCAN": {"cell_angstrom": [10.5, 10.5, 29.0], "elements": "Si Si O O Si O Si O Si Si O O O O O O Si O O Si O O Si O O O O O Si O O O O Si O O Si Si O O Si O Si Si O O Si Si O O O O O O Si O O O O O O O Si O O Si O Si Si O O Si O O O Hf Hf O Hf Hf O Hf Hf O O O O O O Hf O O O O O O O O O Hf Hf O O O Hf Hf O O O Hf O O O O Hf O Hf O O Hf Hf O Hf Hf Hf Hf O O O O O Hf O Hf O O O O O Hf O O O Hf Lu O Zr O O O O Zr Zr O O O Zr Lu O Zr Zr O O O O O O", "tags": "10101111000111100010000110110000000110011110001110101001110001100001000111221222111212212211122122212112111212222121112212112121112222112121112211111111111111111111111", "positions_angstrom": [[9.536, 1.729, 11.878], [3.743, 7.962, 6.091], [1.218, 5.384, 15.78], [6.683, 7.696, 7.986], [0.344, 5.611, 14.384], [1.274, 7.791, 9.454], [7.796, 4.541, 14.945], [2.72, 5.622, 9.17], [7.82, 4.75, 7.144], [2.595, 2.684, 7.42], [5.491, 1.182, 6.257], [9.223, 0.168, 12.143], [4.061, 5.412, 15.407], [2.639, 3.156, 14.279], [6.145, 9.869, 10.312], [7.615, 5.301, 8.662], [2.109, 6.927, 8.4], [10.08, 1.79, 8.256], [6.363, 6.773, 10.418], [6.416, 6.373, 8.87], [4.412, 10.348, 8.219], [3.906, 3.559, 7.739], [4.159, 0.345, 6.683], [8.804, 7.756, 12.893], [3.7, 7.726, 14.223], [9.396, 4.462, 6.98], [4.086, -0.193, 14.954], [4.348, 1.304, 10.471], [6.806, 7.455, 6.374], [1.114, 6.364, 7.268], [6.284, 1.548, 8.754], [2.072, 2.208, 8.856], [2.573, 7.153, 5.238], [4.028, 4.717, 8.86], [5.128, 5.672, 8.207], [0.16, 1.913, 10.731], [10.471, 8.759, 9.308], [6.64, 1.864, 7.188], [7.368, 5.939, 6.118], [2.788, 3.002, 11.784], [4.288, 2.757, 11.135], [2.903, 5.336, 19.441], [9.094, 0.168, 15.972], [9.496, 8.738, 6.446], [3.752, 9.564, 5.791], [1.523, 3.654, 6.747], [2.535, 4.135, 12.923], [0.71, 1.381, 9.306], [4.573, 4.014, 10.186], [0.493, 5.216, 5.051], [5.975, 0.261, 17.893], [6.892, 3.44, 6.911], [5.45, 2.918, 12.282], [9.544, 8.254, 8.007], [1.056, 6.641, 5.676], [6.66, 0.882, 13.317], [9.614, 8.598, 10.662], [0.7, 10.247, 9.27], [3.296, 7.754, 7.655], [2.926, 1.389, 6.53], [8.011, 1.134, 6.791], [6.602, 9.054, 15.861], [3.0, -0.188, 16.098], [10.473, 7.84, 5.493], [5.292, 7.533, 5.758], [9.605, 1.288, 6.762], [10.063, 10.273, 6.381], [5.328, 0.429, 9.464], [0.107, 3.94, 6.043], [7.954, 8.522, 5.904], [10.096, 2.412, 5.654], [6.903, 2.379, 12.737], [8.529, 1.631, 18.607], [-0.15, 1.224, 15.944], [1.598, 3.616, 21.632], [8.318, 0.115, 23.014], [9.507, 0.017, 19.263], [4.316, 7.121, 21.438], [3.071, 0.117, 23.023], [5.732, 1.867, 21.913], [5.439, 5.368, 19.783], [1.637, 8.758, 18.24], [5.999, 0.314, 15.051], [9.569, 3.619, 21.428], [2.962, 8.718, 19.679], [9.568, 0.118, 21.432], [4.367, 1.87, 23.39], [0.768, 0.08, 18.165], [4.317, 0.121, 21.436], [0.485, 5.367, 21.914], [3.464, 9.99, 17.615], [7.646, 4.069, 16.488], [1.884, 9.093, 16.026], [9.566, 7.118, 21.429], [1.597, 7.119, 21.634], [2.625, 3.69, 17.527], [9.615, 1.87, 23.388], [7.175, 8.868, 23.438], [7.175, 5.363, 23.443], [2.4, 7.167, 15.476], [5.732, 8.867, 21.916], [8.054, 7.078, 17.505], [5.423, 1.932, 19.748], [1.925, 1.867, 23.449], [4.983, 6.388, 13.715], [4.406, 0.151, 19.307], [5.189, 3.824, 17.656], [1.926, 8.868, 23.448], [0.242, 8.78, 19.802], [3.07, 7.117, 23.025], [6.847, 0.117, 21.622], [4.317, 3.625, 21.438], [1.597, 0.117, 21.635], [2.964, 1.79, 19.157], [0.484, 1.867, 21.917], [0.191, 1.952, 19.802], [4.14, 7.062, 19.31], [5.498, 8.884, 19.707], [9.616, 8.863, 23.388], [8.321, 7.114, 23.015], [9.245, 3.595, 19.385], [7.174, 1.865, 23.437], [6.77, 2.176, 17.576], [9.353, 7.195, 19.249], [0.484, 8.866, 21.917], [1.362, 5.362, 18.054], [6.847, 3.617, 21.623], [5.543, 7.105, 17.855], [3.67, 5.251, 12.736], [8.187, 8.891, 19.522], [6.844, 7.115, 21.63], [3.07, 3.617, 23.024], [9.616, 5.364, 23.385], [8.32, 3.614, 23.013], [0.332, 7.151, 17.828], [7.416, 3.39, 13.914], [4.367, 5.368, 23.4], [8.077, 2.418, 11.615], [1.924, 5.368, 23.444], [4.066, 3.601, 19.336], [0.069, 3.692, 17.816], [8.27, 5.542, 19.519], [4.369, 8.87, 23.394], [5.73, 5.365, 21.921], [7.266, 8.401, 11.288], [2.406, 1.351, 16.166], [1.286, 2.005, 17.962], [9.262, 5.279, 14.639], [6.246, 7.858, 13.201], [0.701, 7.203, 14.185], [1.235, -0.139, 13.49], [1.087, 1.54, 14.329], [10.195, 9.092, 12.776], [0.226, 5.361, 19.754], [9.19, 9.596, 14.748], [2.804, 7.031, 17.539], [6.832, 8.786, 17.927], [7.84, 7.72, 14.715], [7.298, 3.573, 18.91], [6.81, 5.407, 18.085], [3.889, 3.519, 15.941], [1.051, 4.805, 13.15], [8.91, 9.799, 17.351], [-0.296, 2.359, 13.226], [5.363, 2.109, 15.839], [6.744, 5.782, 14.777], [7.742, 1.116, 15.967]]}, "run_times": ["melt and quench of 2 cells with the learned potential PET-MAD, 64 runs (167 atoms): 2,313 to 8,141 s each on 4 vCPUs (AMD EPYC, Intel Xeon).", "r²SCAN relaxation, 128 runs (167 atoms): 123 to 738 s each on 16 vCPUs (AMD EPYC, Intel Xeon).", "HSE06 single point, 4 runs (167 atoms): 659 to 696 s each on 16 vCPUs (AMD EPYC)."]}